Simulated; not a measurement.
{"formula": "Ti3CAs", "space_group": "Cmcm", "property": "Bader charges", "method": {"name": "r²SCAN, with Bader's analysis of the density", "program": "our DFT code", "known_error": "In our tests on over 100 crystals, our DFT code's and VASP's mean charges of an element differed by 0.01 e in the median, and by about 0.3 e at most, in perchlorates, where our DFT code's match a calculation with all the electrons."}, "notes": ["A Bader charge is not an oxidation state: in a salt it's usually smaller, and in an alloy it also counts how the atoms share the space.", "Our own script averages the atoms' charges, and gives any maximum of the density on a bond between two like atoms of a non-metal or metalloid to those atoms.", "Electrons between the atoms, as in an electride, count as an atom's unless the density has a maximum there."], "structure": {"cell": {"a": 3.271, "b": 10.303, "c": 8.122}, "sites": [["Ti", "4c", 0, 0.0543, 0.25], ["Ti", "8f", 0, 0.3709, 0.0522], ["C", "4a", 0, 0, 0], ["As", "4c", 0, 0.747, 0.25]], "relaxed_in": "r²SCAN", "starting_structure": "a calculated one from the Alexandria database"}, "values": {"mean_charges_e": {"Ti": 1.31, "C": -2.14, "As": -1.78}, "mean_basin_volumes_Å3": {"Ti": 10.6, "C": 13.7, "As": 22.9}}, "ground_state": {"method": "r²SCAN", "program": "our DFT code", "energy_above_hull_meV_per_atom": 0, "magnetic_order": "none"}, "run_times": {"this_property": ["Our DFT code, r²SCAN single point with Bader charges (10 atoms, 600 k-points): 34 s on 4 vCPUs (AMD EPYC)."]}}